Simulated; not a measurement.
{"property": "hyperfine couplings of a paramagnetic defect, as ESR and ENDOR would see them", "host": "hafnon, HfSiO₄", "formula": "HfSiO4", "defect": "La on a site of Hf next to P on a site of Si", "symbol": "La_Hf–P_Si", "charge": 1, "spin_S": "1/2", "method": "Every coupling is calculated by DFT, and not measured, in the plane-wave PAW program VASP 6.6.1 (a patched build), with the tensors as in Szász, Hornos, Marsman and Gali (Phys. Rev. B 88, 075202). Each is under its method's name: the screened hybrid HSE06; DD-PBE0, an unscreened hybrid with a share of 1/ε∞ = 0.269 of exact exchange (with ε∞ from r²SCAN in our DFT code); the meta-GGA r²SCAN; or the GGA PBEsol. With less exact exchange a trapped carrier tends to spread further. The cell has 180 sites, on r²SCAN's lattice from our DFT code, with the Γ point alone, a cutoff of 400 eV and the PAW files Hf_sv, La_GW, O, P_GW and Si_GW. The starting structure and the spin came from an earlier search over sites, shapes and spins, in r²SCAN and HSE06 in our DFT code. HSE06 relaxed it at that spin, aiming at forces under 0.05 eV/Å. Each method was then made self-consistent at that one structure and spin, from HSE06's orbitals. The contact term includes VASP's perturbative term for the core's polarisation at O, which VASP finds with a GGA's potential in every method. It leaves out the frozen core's polarisation at Hf, La, P and Si. No quadrupole coupling is given for La and Hf, as the field gradient there depends too much on the PAW file or on spin–orbit coupling. The calculation is scalar-relativistic, with no spin–orbit coupling, and so has no g shift and no orbital term. It has no vibrations either. Nuclear spins, moments and abundances are from EasySpin's table, after Stone (IAEA INDC(NDS)-0658 and 0650).", "lab_check": "For nuclei other than transition-metal guests' own, the method passed its check against 73 measured couplings of 45 centres: HSE06's median error in a coupling's size was 7%, with 65 within 30%. DD-PBE0's was 7%, r²SCAN's 10% and PBEsol's 19%. HSE06's median error in 16 measured quadrupole couplings' sizes was 8%, and 58 of 71 centres had the point group of their source's model. Signs weren't checked, and many of the measured values were read from abstracts or from others' tables. Another 8 measured centres have no finished calculation.", "known_error": "In tests in HSE06 on a few centres, the largest coupling of the atom with the most spin changed by up to 7% in a cell twice as large (5 centres, in SiC, AlN, Si₃N₄ and HfO₂), by up to 3% with a higher cutoff and finer grids (9 centres), and by under 1% when relaxed further (10). In the first two of those tests, weaker couplings changed by up to 11% and 6%. All of those were at the Γ point. For five more centres in smaller cells of InGaZnO₄, In₂O₃ and ZnO, three of them at a mean-value point, the higher cutoff and finer grids changed none by over 4%. In narrower gaps the spin reaches further, and the errors are larger: for Se⁺ in Si, in PBEsol, 512 sites on a mesh changed the nearest Si's coupling by about 20%, and a weaker one by over a factor of two. Each PAW file was tested on a few small radicals or free ions, against all-electron X2C in PySCF in the same functional, with the coupling's operator by our own code. Each isotope below has VASP's error in a for the worst test with s-like spin, and for the worst with pure p or d spin, whose a comes from polarisation alone, where there was such a test. Those errors are percentages of the all-electron HSE06 value, and a positive one lies on the side away from zero. With p or d spin, much of r²SCAN's and PBEsol's difference from HSE06 in a is this error in the core's treatment, so b and the atoms' spins compare the functionals more fairly. The field gradients weren't tested in that way. Quadrupole couplings of B, Zn, Ga, Ge and In may be somewhat off. Searching 61 defects again, with three times the random moves, found a lower state at 7 of their 183 stable charges (4%).", "definitions": "Couplings are for H = S·A·I, with the state's whole spin S, and include the sign of the isotope's magnetic moment. The isotropic part a is the contact term. The axial part b is half of the dipolar principal value of largest size, so an axial tensor has a + 2b along its axis and a − b across it. At g = 2, 28.0 MHz splits a line by 1 mT. Vzz is the electric field gradient's principal value of largest size, and η is |Vxx − Vyy|/|Vzz|. In the methods other than HSE06, b and Vzz are from the principal values whose axes lie nearest to HSE06's. An atom's spin is the net spin, in electrons, of all the space that is nearer to it than to any other atom, so a vacancy's is shared among its neighbours. The parts by angular momentum are those within its PAW sphere, which misses much of a diffuse orbital and can take in some of a neighbour's. Places are in Å from the defect's middle. They and the axes are in the Cartesian frame of the primitive cell below. A small v is a vacancy.", "notes": ["In r²SCAN and PBEsol a level is partly filled, or a filled one lies above an empty one, so there the state isn't a gapped ground state at this spin."], "structure_in_HSE06": {"in_words": "One P lies on a 4-fold site of Si, with 4 O at 1.53 to 1.54 Å. One La lies on an 8-fold site of Hf, with 8 O at 2.29 to 2.49 Å. Those two atoms are 3.08 Å apart.", "atoms_as_element_x_y_z_spin": ["P 0.00 0.00 -1.54 0.00", "La 0.00 0.00 1.54 0.03", "O -1.22 0.00 -0.63 0.00", "O 1.23 0.00 -0.63 0.00", "O 0.00 1.18 -2.53 0.00", "O 0.00 -1.19 -2.53 0.00", "O 0.00 2.26 1.16 0.16", "O 0.00 -2.26 1.16 0.16", "O 2.28 0.01 1.87 0.00", "O -2.28 -0.01 1.87 0.00", "O 0.00 -1.27 3.61 0.17", "O 0.00 1.27 3.62 0.17", "Hf 0.00 0.00 -4.50 0.00"]}, "spin_on_all_atoms_by_element": {"HSE06": {"Hf": -0.03, "La": 0.03, "O": 1.02, "P": 0.0, "Si": -0.02}, "DD-PBE0": {"Hf": -0.03, "La": 0.03, "O": 1.02, "P": 0.0, "Si": -0.02}, "r²SCAN": {"Hf": -0.03, "La": 0.02, "O": 1.02, "P": 0.0, "Si": -0.02}, "PBEsol": {"Hf": -0.02, "La": 0.02, "O": 1.02, "P": 0.0, "Si": -0.01}}, "isotopes": {"¹³⁹La": {"I": "7/2", "γ/2π_MHz/T": 6.061, "Q_barn": 0.2, "natural_abundance_percent": 99.91, "tests_on_radicals": {"with pure d spin": "none", "with s-like spin": {"all_electron_a_in_HSE06_MHz": 2920, "VASP's_error_percent": {"HSE06": -8, "r²SCAN": -11, "PBEsol": -17}}, "VASP's_error_in_b_in_HSE06_percent": -2}}, "³¹P": {"I": "1/2", "γ/2π_MHz/T": 17.251, "natural_abundance_percent": 100.0, "tests_on_radicals": {"with s-like spin": {"all_electron_a_in_HSE06_MHz": 1159, "VASP's_error_percent": {"HSE06": 2, "r²SCAN": -4, "PBEsol": 3}}, "with pure p spin": {"all_electron_a_in_HSE06_MHz": 131, "VASP's_error_percent": {"HSE06": 14, "r²SCAN": -21, "PBEsol": 31}}, "VASP's_error_in_b_in_HSE06_percent": -1}}, "¹⁷O": {"I": "5/2", "γ/2π_MHz/T": -5.774, "Q_barn": -0.0256, "natural_abundance_percent": 0.038, "tests_on_radicals": {"with s-like spin": {"all_electron_a_in_HSE06_MHz": -275, "VASP's_error_percent": {"HSE06": 3, "r²SCAN": 15, "PBEsol": 6}}, "with pure p spin": {"all_electron_a_in_HSE06_MHz": -58.8, "VASP's_error_percent": {"HSE06": 5, "r²SCAN": 69, "PBEsol": 19}}, "VASP's_error_in_b_in_HSE06_percent": 2}}, "¹⁷⁷Hf": {"I": "7/2", "γ/2π_MHz/T": 1.728, "Q_barn": 3.37, "natural_abundance_percent": 18.6, "tests_on_radicals": {"with pure d spin": "none", "with s-like spin": {"all_electron_a_in_HSE06_MHz": 511, "VASP's_error_percent": {"HSE06": 10, "r²SCAN": 10, "PBEsol": 12}}, "VASP's_error_in_b_in_HSE06_percent": -7}}, "²⁹Si": {"I": "1/2", "γ/2π_MHz/T": -8.465, "natural_abundance_percent": 4.6832, "tests_on_radicals": {"with s-like spin": {"all_electron_a_in_HSE06_MHz": -416, "VASP's_error_percent": {"HSE06": 1, "r²SCAN": -5, "PBEsol": 2}}, "with pure p spin": {"all_electron_a_in_HSE06_MHz": -145, "VASP's_error_percent": {"HSE06": 3, "r²SCAN": -15, "PBEsol": 8}}, "VASP's_error_in_b_in_HSE06_percent": -1}}}, "about_the_shells": "No symmetry was imposed on the runs. The approximate point group has those of the crystal's operations that keep the nearby atoms within 0.07 Å (0.2 Å in a flexible network, if its bonds match), and the main spins and their couplings within 15%, in HSE06 or on a mesh if one was run. Spins and tensors are averaged over it, since the supercell and its k-point often have less symmetry than the defect. Where they split like nuclei by more than that, the group found is too low. A shell is the nuclei of one element that lie about as far from the defect's middle and whose principal values match within about 5% of the largest, by symmetry or by chance. Its values are their mean, and its place, neighbours and axis are those of one of them. Only the defect's own atoms, those with the most spin and the most strongly coupled are given, and none that lies nearly as close to the defect's image in the next cell. The values are for one frozen structure, whose spin can be gathered on fewer atoms than ESR finds. A real centre that hops or tunnels between like distortions shows their average, and one on another of the host's sites may differ.", "approximate_point_group": "C2v", "shells": [{"nucleus": "¹³⁹La", "count": 1, "role": "the defect's own", "place_Å": "0.00 0.00 1.54", "from_the_nearest_atom_with_the_most_spin_Å": 2.43, "neighbours": "8 O at 2.29 to 2.49 Å", "spin_on_each_atom": {"HSE06": 0.028, "DD-PBE0": 0.028, "r²SCAN": 0.022, "PBEsol": 0.019}, "spin_in_its_sphere_in_HSE06": {"s": 0.003, "p": 0.041, "d": -0.013}, "isotropic_a_MHz": {"HSE06": -73.2, "DD-PBE0": -81.9, "PBEsol": -20.7}, "axial_b_MHz": {"HSE06": 104, "DD-PBE0": 107, "r²SCAN": 70.5, "PBEsol": 51.8}, "principal_values_in_HSE06_MHz": [-180, -174, 134], "axis_of_b_in_HSE06": "0.00 1.00 0.00"}, {"nucleus": "³¹P", "count": 1, "role": "the defect's own", "place_Å": "0.00 0.00 -1.54", "from_the_nearest_atom_with_the_most_spin_Å": 5.31, "neighbours": "4 O at 1.53 to 1.54 Å", "spin_on_each_atom": {"HSE06": 0.0, "DD-PBE0": 0.0, "r²SCAN": 0.0, "PBEsol": 0.0}, "isotropic_a_MHz": {"HSE06": -0.11, "DD-PBE0": -0.13, "r²SCAN": -0.46, "PBEsol": -0.65}, "axial_b_MHz": {"HSE06": -0.18, "DD-PBE0": -0.19, "r²SCAN": -0.14, "PBEsol": -0.11}, "principal_values_in_HSE06_MHz": [-0.48, 0.24, -0.09]}, {"nucleus": "¹⁷O", "count": 2, "place_Å": "0.00 -2.26 1.16", "from_the_nearest_atom_with_the_most_spin_Å": 2.64, "neighbours": "1 Si at 1.62 Å, 1 Hf at 2.20 Å and 1 La at 2.29 Å", "spin_on_each_atom": {"HSE06": 0.162, "DD-PBE0": 0.166, "r²SCAN": 0.114, "PBEsol": 0.085}, "spin_in_its_sphere_in_HSE06": {"s": 0.003, "p": 0.145}, "isotropic_a_MHz": {"HSE06": -18.1, "DD-PBE0": -19.0, "r²SCAN": -17.3, "PBEsol": -6.73}, "core's_part_of_a_in_HSE06_MHz": 23.4, "axial_b_MHz": {"HSE06": -27.5, "DD-PBE0": -28.2, "r²SCAN": -18.5, "PBEsol": -12.5}, "principal_values_in_HSE06_MHz": [-73.0, 9.46, 9.22], "axis_of_b_in_HSE06": "0.00 0.93 -0.36", "quadrupole_coupling_eQVzz/h_MHz": {"HSE06": 4.08, "DD-PBE0": 4.13, "r²SCAN": 3.13, "PBEsol": 2.65}, "η_in_HSE06": 0.3}, {"nucleus": "¹⁷O", "count": 2, "role": "the one with the most spin in HSE06", "place_Å": "0.00 1.27 3.62", "neighbours": "1 Si at 1.62 Å, 1 Hf at 2.15 Å and 1 La at 2.43 Å", "spin_on_each_atom": {"HSE06": 0.168, "DD-PBE0": 0.176, "r²SCAN": 0.114, "PBEsol": 0.089}, "spin_in_its_sphere_in_HSE06": {"s": 0.003, "p": 0.149}, "isotropic_a_MHz": {"HSE06": -12.9, "DD-PBE0": -13.7, "r²SCAN": -12.8, "PBEsol": -3.37}, "core's_part_of_a_in_HSE06_MHz": 24.1, "axial_b_MHz": {"HSE06": -28.3, "DD-PBE0": -29.8, "r²SCAN": -17.6}, "principal_values_in_HSE06_MHz": [-69.5, 15.7, 15.1], "axis_of_b_in_HSE06": "0.00 0.69 0.72", "quadrupole_coupling_eQVzz/h_MHz": {"HSE06": 4.03, "DD-PBE0": 4.14, "r²SCAN": 2.86, "PBEsol": 2.3}, "η_in_HSE06": 0.61}, {"nucleus": "¹⁷O", "count": 2, "place_Å": "0.00 4.61 1.09", "from_the_nearest_atom_with_the_most_spin_Å": 4.18, "neighbours": "1 Si at 1.61 Å and 2 Hf at 2.09 to 2.34 Å", "spin_on_each_atom": {"HSE06": 0.077, "DD-PBE0": 0.075, "r²SCAN": 0.06, "PBEsol": 0.046}, "spin_in_its_sphere_in_HSE06": {"s": 0.002, "p": 0.069}, "isotropic_a_MHz": {"HSE06": -7.56, "DD-PBE0": -7.68, "r²SCAN": -8.3, "PBEsol": -3.17}, "core's_part_of_a_in_HSE06_MHz": 11.2, "axial_b_MHz": {"HSE06": -13.2, "DD-PBE0": -13.0, "r²SCAN": -9.52, "PBEsol": -6.3}, "principal_values_in_HSE06_MHz": [-33.9, 5.77, 5.46], "axis_of_b_in_HSE06": "0.00 0.85 -0.53", "quadrupole_coupling_eQVzz/h_MHz": {"HSE06": 3.41, "DD-PBE0": 3.39, "r²SCAN": 2.85, "PBEsol": 2.57}, "η_in_HSE06": 0.36}, {"nucleus": "¹⁷⁷Hf", "count": 2, "place_Å": "0.00 3.35 3.07", "from_the_nearest_atom_with_the_most_spin_Å": 2.15, "neighbours": "8 O at 2.08 to 2.34 Å", "spin_on_each_atom": {"HSE06": -0.01, "DD-PBE0": -0.01, "r²SCAN": -0.005, "PBEsol": -0.003}, "spin_in_its_sphere_in_HSE06": {"s": -0.001, "p": 0.001, "d": -0.012}, "isotropic_a_MHz": {"HSE06": -15.2, "DD-PBE0": -15.4, "r²SCAN": -8.3, "PBEsol": -5.26}, "axial_b_MHz": {"HSE06": 2.7, "DD-PBE0": 2.76, "r²SCAN": 1.65, "PBEsol": 1.25}, "principal_values_in_HSE06_MHz": [-18.7, -17.0, -9.76], "axis_of_b_in_HSE06": "0.00 0.97 0.23"}, {"nucleus": "²⁹Si", "count": 1, "place_Å": "0.00 0.00 4.62", "from_the_nearest_atom_with_the_most_spin_Å": 1.62, "neighbours": "4 O at 1.61 to 1.62 Å", "spin_on_each_atom": {"HSE06": -0.011, "DD-PBE0": -0.012, "r²SCAN": -0.007, "PBEsol": -0.004}, "spin_in_its_sphere_in_HSE06": {"s": -0.002, "p": -0.005, "d": -0.005}, "isotropic_a_MHz": {"HSE06": 14.5, "DD-PBE0": 15.2, "r²SCAN": 11.2, "PBEsol": 7.93}, "axial_b_MHz": {"HSE06": -0.14, "DD-PBE0": -0.15, "r²SCAN": -0.03, "PBEsol": -0.07}, "principal_values_in_HSE06_MHz": [14.7, 14.5, 14.2]}, {"nucleus": "²⁹Si", "count": 2, "place_Å": "0.00 -3.40 0.01", "from_the_nearest_atom_with_the_most_spin_Å": 4.18, "neighbours": "4 O at 1.61 to 1.62 Å", "spin_on_each_atom": {"HSE06": -0.004, "DD-PBE0": -0.004, "r²SCAN": -0.003, "PBEsol": -0.001}, "spin_in_its_sphere_in_HSE06": {"s": -0.001, "p": -0.002}, "isotropic_a_MHz": {"HSE06": 8.41, "DD-PBE0": 8.66, "r²SCAN": 5.85, "PBEsol": 3.72}, "axial_b_MHz": {"HSE06": -0.47, "DD-PBE0": -0.48, "r²SCAN": -0.35, "PBEsol": -0.32}, "principal_values_in_HSE06_MHz": [8.92, 8.84, 7.48], "axis_of_b_in_HSE06": "0.00 0.66 0.75"}], "agreement_between_methods": {"about": "Each is against HSE06. The overlap is 1 − Σ|s − s′|/Σ(|s| + |s′|) over all atoms, and is 1 where their spins are the same. The counts and the mean are over the shells above that have a principal value of 5 MHz or more in HSE06, and the mean is of the changes' sizes, in the principal value whose axis lies nearest to that of HSE06's largest. DD-PBE0 has nearly HSE06's share of exact exchange in this host, so their agreement is little test.", "DD-PBE0": {"overlap_of_the_atoms'_spins": 0.98, "shells_with_the_same_sign_of_a": "7 of 7", "same_strongest_shell": true, "mean_change_in_the_largest_principal_value_percent": 4}, "r²SCAN": {"overlap_of_the_atoms'_spins": 0.77, "shells_with_the_same_sign_of_a": "6 of 7", "same_strongest_shell": true, "mean_change_in_the_largest_principal_value_percent": 35}, "PBEsol": {"overlap_of_the_atoms'_spins": 0.64, "shells_with_the_same_sign_of_a": "7 of 7", "same_strongest_shell": true, "mean_change_in_the_largest_principal_value_percent": 57}}, "host_crystal": {"space_group": "I4_1/amd", "primitive_cell_Å": ["3.2906 3.2906 2.9854", "-3.2906 -3.2906 2.9854", "3.2906 -3.2906 -2.9854"], "supercell_matrix": [[3, 1, 1], [-1, 0, 2], [-2, -3, -2]], "nearest_image_Å": 13.7}, "run_times": ["a rough start in PBEsol or PBEsol+U, an HSE06 relaxation, and the couplings in HSE06 and then in the three other methods, in VASP (180 atoms): 17,535 s on 16 vCPUs (AMD EPYC)."]}